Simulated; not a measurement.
{"formula": "BaAgAu2", "space_group": "R-3m", "property": "plasma frequency and Fermi velocity", "method": {"name": "r²SCAN", "program": "The DFT code and BoltzTraP2 26.3.1", "known_error": "In our tests on 28 metals, its plasma frequencies missed the measured ones by 13% in the median and were mostly too high, most of all in the magnets Fe and FeSn, at 1.7 and 2.6 times the measured."}, "notes": ["BoltzTraP2 interpolated the bands from 196 irreducible k-points. The sums over the Fermi surface are at 300 K, without spin–orbit coupling. The plasma frequency is Drude's, unscreened. All electrons are taken to have one mean free path λ, which isn't calculated. Correlations that make electrons heavier are left out."], "structure": {"cell": {"a": 4.746, "c": 16.275}, "sites": [["Ba", "3a", 0, 0, 0], ["Ag", "3b", 0, 0, 0.5], ["Au", "6c", 0, 0, 0.206]], "relaxed_in": "r²SCAN", "starting_structure": "a calculated one from the Alexandria database"}, "values": {"plasma_frequency_eV": 4.14, "rms_fermi_velocity_1e5_m_per_s": 8.99, "resistivity_times_mean_free_path_1e-16_ohm_m2": 26.9, "lowest_plasma_frequency_eV": 2.3, "highest_plasma_frequency_eV": 4.8, "resistivity_times_mean_free_path_along_best_axis_1e-16_ohm_m2": 20.9, "resistivity_times_mean_free_path_along_worst_axis_1e-16_ohm_m2": 62.6}, "ground_state": {"method": "r²SCAN", "program": "dft", "energy_above_hull_meV_per_atom": 62, "magnetic_order": "none"}, "notes_on_the_results": {"notes": ["The plasma frequency is 4.80 eV in the ab plane and 2.30 along c, with a root mean square of 4.14. On their own k-mesh, these sums have 0.21 states per eV and atom at the Fermi level.", "The resistivity times λ is 20.9 × 10⁻¹⁶ Ω m² in the ab plane and 62.6 along c, with a harmonic mean of 26.9."]}, "run_times": {"this_property": ["r²SCAN single point with band energies, 3 runs (4 atoms, 500 k-points): from 11 s (bands at 80 k-points) to 20 s (bands at 320 k-points) on 4 vCPUs (AMD EPYC), summing to 42 s.", "BoltzTraP2, band interpolation and Boltzmann transport, 2 runs (4 atoms, 3 bands): 10 s (196 irreducible k-points) and 11 s (80 irreducible k-points) on 4 vCPUs (AMD EPYC).", "Together these used 4.2 vCPU-minutes."]}}